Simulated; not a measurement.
{"formula": "Ni2PdCu5", "space_group": "C2/m", "property": "relaxed structure and formation energy", "method": {"name": "r²SCAN", "program": "dft", "known_error": "On magnetic metals in our tests, it missed measured formation enthalpies by 0.08 eV per atom and volumes by 2% on average. Its competing phases and elements may have used any of our builds. Put on one zero, their energies agreed within 0.13 meV per atom in nine of ten, but about one magnetic run in fifty ended in another state."}, "notes": ["A learned potential took the relaxation's first steps, and DFT finished it. No distortion of lower symmetry was looked for, except any that an order of spins or orbitals brings, so the crystal may be unstable against one.", "The hull is built from a list of measured and predicted phases of these elements, in the same method. Most of those were relaxed by a learned potential and then loosely by DFT, which in a few left the potential's cell as it was.", "In our tests the cohesive energies of 22 transition metals missed by 0.4 eV per atom on average, and a compound carries its elements' errors in proportion.", "The states at the Fermi level are averaged over about 0.1 eV.", "A label such as Cu1 counts that element's sites, in the structure's order.", "The formation energy is relative to ferromagnetic fcc Ni, fcc Pd (ferromagnetic in r²SCAN, unlike the real metal; the moments lower that metal by about 10 meV per Pd atom) and fcc Cu.", "Our list of phases has no other structure of this formula, so none was compared."], "caution": "Some of these results are doubtful; see the notes after them.", "structure": {"cell": {"a": 8.015, "b": 3.598, "c": 7.216, "beta": 116.63}, "sites": [["Ni", "4i", 0.4994, 0, 0.2587], ["Pd", "2a", 0, 0, 0], ["Cu", "2c", 0, 0, 0.5], ["Cu", "4i", 0.2466, 0, 0.8671], ["Cu", "4i", 0.2518, 0, 0.3805]], "relaxed_in": "r²SCAN", "before_relaxation": {"source": "a calculated one from the Alexandria database", "space_group": "C2/m", "cell": {"a": 8.144, "b": 3.639, "c": 7.309, "beta": 116.63}, "sites": [["Ni", "4i", 0.4996, 0, 0.2584], ["Pd", "2a", 0, 0, 0], ["Cu", "2c", 0, 0, 0.5], ["Cu", "4i", 0.2466, 0, 0.8677], ["Cu", "4i", 0.2518, 0, 0.3802]]}}, "values": {"formation_energy_eV_per_atom": 0.023, "energy_above_hull_meV_per_atom": 74, "cohesive_energy_eV_per_atom": 4.09, "band_gap_eV": 0.0, "states_at_fermi_level_per_eV_per_atom": 0.58, "unenhanced_sommerfeld_coefficient_mJ_per_K2_per_mol_of_atoms": 1.36, "density_g_per_cm3": 9.67, "volume_Å3_per_atom": 11.63, "magnetic_order": "antiferromagnetic", "kind_of_order_is_decided_in_this_method": false, "net_moment_μB_per_formula_unit": 0.0, "dimensions_of_bonding": 3, "is_polar": false, "nearest_neighbours_Å": {"Ni–Cu": 2.47, "Cu–Cu": 2.5, "Pd–Cu": 2.55}, "neighbours": {"Ni": "10 Cu at 2.47 to 2.64 Å and 2 Pd at 2.59 Å [cuboctahedron]", "Pd": "8 Cu (2 at 2.55, 4 at 2.56 and 2 at 2.58 Å) and 4 Ni at 2.59 Å [cuboctahedron]", "Cu1": "8 Cu (2 at 2.50 and 6 at 2.53 Å) and 4 Ni at 2.50 Å [cuboctahedron]", "Cu2": "5 Cu (1 at 2.50, 2 at 2.54 and 2 at 2.61 Å), 4 Ni (2 at 2.52, 1 at 2.57 and 1 at 2.64 Å) and 3 Pd (1 at 2.55 and 2 at 2.56 Å) [cuboctahedron]", "Cu3": "4 Ni (1 at 2.47, 1 at 2.50 and 2 at 2.55 Å), 7 Cu (2 at 2.50, 3 at 2.53 and 2 at 2.54 Å) and 1 Pd at 2.58 Å [cuboctahedron]"}, "shortest_distances_of_other_pairs_Å": {"Ni–Ni": 3.48, "Pd–Pd": 3.6}, "lowest_mixture_of_other_formulas": [{"formula": "PdCu3", "space_group": "P4/mmm", "share_of_atoms": 0.5, "formation_energy_eV_per_atom": -0.102, "structure_is_from": "the Materials Project"}, {"formula": "Cu", "share_of_atoms": 0.25}, {"formula": "Ni", "share_of_atoms": 0.25}], "energy_above_that_mixture_meV_per_atom": 74}, "notes_on_the_results": {"notes": ["The magnetic order is undecided, since the lowest states are too close to rank with confidence. Only some starts reach its moments, and DFT often gives such a metal moments that the real one lacks, so this one's may not be real."]}, "run_times": {"relaxation_and_ground_state": ["The learned potential PET-OMat, first guess at the structure, which DFT may not use (8 atoms): 8 s on 4 vCPUs (Intel Xeon).", "r²SCAN single point, 9 runs (8 atoms): from 12 s (400 k-points, light settings) to 40 s (400 k-points, spin-polarised, light settings) on 4 vCPUs (AMD EPYC), summing to 3.3 min.", "r²SCAN single point, 14 runs: from 11 s (8 atoms, 960 k-points) to 95 s (16 atoms, 200 k-points, spin-polarised, light settings) on 16 vCPUs, summing to 9.3 min.", "r²SCAN relaxation (8 atoms, 400 k-points, 6 steps): 14 s on 16 vCPUs (AMD EPYC).", "r²SCAN single point with band energies, 2 runs (16 atoms, 480 k-points, spin-polarised): 52 s (bands at 166 k-points) and 70 s (bands at 167 k-points) on 16 vCPUs (AMD EPYC).", "Together these used 3.3 vCPU-hours."]}}